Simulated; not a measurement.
{"formula": "Rb2KScF6", "space_group": "Fm-3m", "property": "refractive index and optical absorption", "method": {"name": "r²SCAN by independent particles, moved to HSE06's gap, without excitons, local fields, phonons or spin–orbit coupling", "program": "dft", "known_error": "In our tests on 54 crystals with direct gaps over 1.2 eV, it missed the refractive index measured below the gap by 3% on average, while Abbe numbers were about a quarter too high, and absorption near the edge was often only half the measured."}, "notes": ["The onsets rest on HSE06's gap, which is too narrow in such halides, and leave out excitons, which lower a real edge and so take back part of that error. In our tests on five, that gap lay from 1.5 eV under the measured edge of absorption to 0.3 above it.", "The remaining notes are on the crystal's structure and ground state.", "A real form can lie above another if it is made at high pressure or temperature. DFT can also misrank two forms, as r²SCAN puts rutile above anatase, and hcp Co above bcc.", "The gap of a halide in r²SCAN is typically 25 to 35% too narrow, by our tests."], "structure": {"cell": {"a": 9.021}, "sites": [["Rb", "8c", 0.25, 0.25, 0.25], ["K", "4a", 0, 0, 0], ["Sc", "4b", 0.5, 0.5, 0.5], ["F", "24e", 0.2771, 0, 0]], "relaxed_in": "r²SCAN", "starting_structure": "a measured one from the Crystallography Open Database"}, "values": {"refractive_index_at_long_wavelengths": 1.44, "electronic_permittivity": 2.06, "refractive_index_at_589_nm": 1.44, "abbe_number": 89, "onset_of_direct_absorption_at_1_per_μm_eV": 8.88, "onset_above_band_gap_eV": 0.2, "onset_of_direct_absorption_at_10_per_μm_eV": 9.44, "direct_absorption_at_589_nm_per_μm": 0, "efficiency_of_an_ideal_solar_cell_0.5_μm_thick_by_direct_absorption_percent": 0.0}, "ground_state": {"method": "r²SCAN", "program": "dft", "energy_above_hull_meV_per_atom": 10, "magnetic_order": "none"}, "notes_on_the_results": {"notes": ["Every transition is moved up by 1.24 eV, which makes the least direct gap 8.68 eV, as in HSE06. That is also its band gap.", "The transition across r²SCAN's least direct gap, at Γ, is forbidden or nearly so: its Kane energy 2|p|²/m is under 0.01 eV. The first transition at that point whose mean Kane energy is 1 eV or more lies 0.18 eV higher.", "Up to 16 eV, the mean ε₂, smoothed by 0.1 eV, has peaks of 3.6 at 9.8 eV, 1.0 at 10.3 eV, 2.5 at 11.9 eV and 0.62 at 15.3 eV.", "The remaining notes are on the crystal's structure and ground state.", "The crystal lies 10 meV per atom above another structure of this formula, a measured one (COD 4030834) in space group P2_1/c."]}, "run_times": {"this_property": ["HSE06 single point with band energies (10 atoms, 3×3×3 k-mesh, bands at 3 k-points): 10 s on 16 vCPUs (AMD EPYC).", "r²SCAN single point with independent-particle optics (10 atoms, 5×5×5 k-mesh, 88 bands, k·p interpolation between the k-points): 27 s on 4 vCPUs (AMD EPYC).", "r²SCAN single point with independent-particle optics (10 atoms, 5×5×5 k-mesh, 1 k-point for the optics, 32 empty bands): 8 s on 4 vCPUs (AMD EPYC).", "Together these used 5.0 vCPU-minutes."]}}